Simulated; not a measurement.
{"formula": "Hf3Zr4Fe2", "space_group": "P-1", "property": "plasma frequency and Fermi velocity", "method": {"name": "r²SCAN", "program": "The DFT code and BoltzTraP2 26.3.1", "known_error": "In our tests on 28 metals, its plasma frequencies missed the measured ones by 13% in the median and were mostly too high, most of all in the magnets Fe and FeSn, at 1.7 and 2.6 times the measured."}, "notes": ["BoltzTraP2 interpolated the bands from 15098 irreducible k-points. The sums over the Fermi surface are at 300 K, without spin–orbit coupling. The plasma frequency is Drude's, unscreened. All electrons are taken to have one mean free path λ, which isn't calculated. Correlations that make electrons heavier are left out.", "These are the figures of the magnetic order that is given, and can change much with that order.", "The remaining notes are on the crystal's structure and ground state.", "r²SCAN puts the magnetic metals Cr, Fe and Co too low in energy beside many of their compounds, so one that has been made can seem unstable, most of all where that element is among its competing phases.", "r²SCAN can give a metal moments that are too large, or that the real one lacks, and can choose the wrong order."], "values": {"plasma_frequency_eV": 1.83, "rms_fermi_velocity_1e5_m_per_s": 1.61, "resistivity_times_mean_free_path_1e-16_ohm_m2": 25.4, "lowest_plasma_frequency_eV": 1.65, "highest_plasma_frequency_eV": 2.08, "resistivity_times_mean_free_path_along_best_axis_1e-16_ohm_m2": 20.4, "resistivity_times_mean_free_path_along_worst_axis_1e-16_ohm_m2": 30.2}, "structure": {"cell": {"a": 4.98, "b": 5.52, "c": 7.067, "alpha": 97.95, "beta": 96.61, "gamma": 108}, "sites": [["Hf", "1a", 0, 0, 0], ["Hf", "2i", 0.4063, 0.026, 0.6936], ["Zr", "2i", 0.2061, 0.4034, 0.3752], ["Zr", "2i", 0.285, 0.5775, 0.9226], ["Fe", "2i", 0.0692, 0.8489, 0.3432]], "relaxed_in": "r²SCAN", "starting_structure": "a calculated one from the Alexandria database"}, "ground_state": {"method": "r²SCAN", "program": "dft", "energy_above_hull_meV_per_atom": 167, "magnetic_order": "antiferromagnetic"}, "notes_on_the_results": {"notes": ["The plasma frequency is 2.08 eV at 10° from the normal to the bc plane, 1.74 at 13° from b and 1.65 at 21° from [011], with a root mean square of 1.83. On their own k-mesh, these sums have 0.99 states per eV and atom at the Fermi level.", "The resistivity times λ is 20.4 × 10⁻¹⁶ Ω m² at 10° from the normal to the bc plane, 27.7 at 7° from b and 30.2 at 17° from c, with a harmonic mean of 25.4."]}, "run_times": {"this_property": ["r²SCAN single point with band energies, 66 runs (18 atoms, 240 k-points, spin-polarised): from 86 s (bands at 122 k-points) to 8.7 min (bands at 431 k-points) on 16 vCPUs, summing to 4.2 h.", "BoltzTraP2, band interpolation and Boltzmann transport, 4 runs (18 atoms, 24 bands): from 5 s (122 irreducible k-points) to 30 s (2,290 irreducible k-points) on 4 vCPUs (AMD EPYC), summing to 51 s.", "BoltzTraP2, band interpolation and Boltzmann transport, 2 runs (18 atoms, 24 bands): 1.8 min (6,788 irreducible k-points) and 12 min (15,098 irreducible k-points) on 32 vCPUs (AMD EPYC).", "Together these used 75 vCPU-hours."]}}